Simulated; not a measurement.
{"formula": "KI", "space_group": "Fm-3m", "property": "sound speeds, the Debye temperature, and rough estimates of the thermal conductivity", "method": {"name": "Christoffel's equation for sound, starting from the crystal as relaxed in r²SCAN", "program": "dft", "run_in": "r²SCAN", "by_quantity": ["Debye temperature, longitudinal speed of sound, transverse speed of sound: r²SCAN, from the elastic constants"], "in_general": "The elastic constants, from strained cells in the ground state's own method, give the speeds and the Debye temperature. Cahill's model gives the conductivity of a glass, and Slack's formula a rough one for the crystal, with no scattering calculated and the anharmonicity guessed from Poisson's ratio. In our test on 51 measured crystals, with r²SCAN's elastic constants, Slack's was typically off by a factor of 2.6, either way. The ground state's own program gives the stresses. Our own scripts fit the elastic constants to them, and apply the published formulas."}, "structure": {"cell": {"a": 7.093}, "sites": [["K", "4a", 0, 0, 0], ["I", "4b", 0.5, 0.5, 0.5]], "relaxed_in": "r²SCAN", "starting_structure": "a measured one from the Crystallography Open Database"}, "values": {"longitudinal_sound_speed_of_a_polycrystal_in_km/s": 2.62, "shear_sound_speed_of_a_polycrystal_in_km/s": 1.47, "Debye_mean_of_the_sound_speeds_in_km/s": 1.57, "highest_sound_speed_in_any_direction_in_km/s": 3.14, "lowest_sound_speed_in_any_direction_in_km/s": 1.13, "acoustic_impedance_of_a_polycrystal_in_MRayl": 8.1, "Debye_temperature_from_the_elastic_constants_in_K": 132, "least_lattice_thermal_conductivity_at_300_K_by_Cahill's_model_in_W/(m_K)": 0.24, "lattice_thermal_conductivity_at_300_K_by_Slack's_formula_in_W/(m_K)": 1.7}, "notes_on_the_results": {"notes": ["Sound, from the elastic constants by the DFT code's r²SCAN: in a polycrystal 2.62 km/s lengthwise and 1.47 in shear, from a bulk modulus of 12.4 GPa, a shear modulus of 6.6 GPa and a density of 3.09 g/cm³. Its acoustic impedance is 8.1 MRayl.", "The three waves' speeds in km/s are 3.14, 1.13 and 1.13 along a. Over all directions they range from 1.13 to 3.14.", "Debye temperature: 132 K, from a mean speed of 1.57 km/s, which is over the single crystal's directions and weights the slowest waves most.", "Cahill's model gives 0.24 W/(m K) at 300 K for the conductivity that its lattice would have as a glass, which is roughly the least that it could have.", "Slack's formula gives 1.7 W/(m K) at 300 K, for 2 atoms in the primitive cell and a Grüneisen parameter of 1.62, which is only guessed from Poisson's ratio, 0.27. No scattering of phonons was calculated."]}, "run_times": {"this_calculation": ["r²SCAN relaxation in a fixed cell for the elastic constants, 2 runs (2 atoms, 6×6×6 k-mesh, 1 step): 5 to 6 s each on 4 vCPUs (Intel Xeon)."]}}